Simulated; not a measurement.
{"formula": "GaCrSe3", "space_group": "Pnma", "property": "refractive index and optical absorption", "method": {"name": "r²SCAN by independent particles, moved to HSE06's gap, without excitons, local fields, phonons or spin–orbit coupling", "program": "dft", "known_error": "We have no test on magnets, and in our tests on 54 other crystals with direct gaps over 1.2 eV, it missed the refractive index measured below the gap by 3% on average."}, "notes": ["In a magnet one shift for all transitions is crude, and those within an ion's own shell, which colour many such crystals, are missing.", "HSE06 can open a false gap in a magnetic chalcogenide, pnictide or intermetallic compound of V, Cr, Fe, Co or Ni that is really a metal, or make a real gap far too wide: in one of our tests three times the measured one.", "The onsets share the error of HSE06's gap. In our tests on 44 magnetic insulators of 3d metals, HSE06 missed the measured gap, mostly an edge of absorption, by 0.7 eV on average, and was usually too wide.", "The remaining notes are on the crystal's structure and ground state.", "r²SCAN can choose the wrong magnetic order, or give one to a crystal that really has none."], "caution": "Some of these results are doubtful; see the notes after them.", "values": {"refractive_index_at_long_wavelengths": 2.76, "electronic_permittivity": 7.62, "refractive_index_at_589_nm": 3.29, "refractive_index_at_589_nm_by_polarisation": {"along a": 3.25, "along b": 3.4, "along c": 3.21}, "birefringence_at_long_wavelengths": 0.099, "birefringence_at_589_nm": 0.187, "abbe_number": null, "onset_of_direct_absorption_at_1_per_μm_eV": 2.11, "onset_above_band_gap_eV": 0.2, "onset_of_direct_absorption_at_10_per_μm_eV": 2.46, "direct_absorption_at_589_nm_per_μm": 0.88, "efficiency_of_an_ideal_solar_cell_0.5_μm_thick_by_direct_absorption_percent": 18.5}, "structure": {"cell": {"a": 10.268, "b": 3.762, "c": 12.494}, "sites": [["Ga", "4c", 0.2344, 0.25, 0.2066], ["Cr", "4c", 0.4032, 0.25, 0.89], ["Se", "4c", 0.2655, 0.25, 0.3955], ["Se", "4c", 0.4091, 0.25, 0.6817], ["Se", "4c", 0.4271, 0.25, 0.0952]], "relaxed_in": "r²SCAN", "starting_structure": "a measured one from the Crystallography Open Database"}, "ground_state": {"method": "r²SCAN", "program": "dft", "energy_above_hull_meV_per_atom": 0, "magnetic_order": "antiferromagnetic"}, "notes_on_the_results": {"notes": ["Every transition is moved up by 0.48 eV, which makes the least direct gap 1.97 eV, as in HSE06. The band gap in HSE06 is 1.92 eV, and without phonons nothing is absorbed between the two.", "The transition across r²SCAN's least direct gap, at Γ, is forbidden or nearly so: its Kane energy 2|p|²/m is under 0.01 eV. The first transition at that point whose mean Kane energy is 1 eV or more lies 1.05 eV higher.", "The polarisations' onsets lie close together: their spread, from where one reaches 1 per μm to where all do, is 0.03 eV.", "Up to 9 eV, the mean ε₂, smoothed, has peaks of 9.0 at 4.5 eV and 6.4 at 7.8 eV.", "Light of 589 nm lies above the direct gap, so the index there is the real part of a complex one, which we haven't tested and which can change fast with the wavelength. The mean index rises by 0.4790 from 656 to 486 nm, for an Abbe number of 4.8, which doesn't count, since the crystal absorbs at or near those wavelengths.", "Sunlight (AM1.5G) offers 16.6 mA/cm² above the band gap of 1.92 eV, of which a film 500 nm thick on a mirror, with no reflection at its front, absorbs 12.5 by direct transitions. With only the radiative loss of a perfect absorber with that gap, a film's efficiency would be 18.5%.", "The remaining notes are on the crystal's structure and ground state.", "Without a U, the gap in r²SCAN of a compound with moments on an open d shell can be several times too narrow."]}, "run_times": {"this_property": ["HSE06 single point with band energies (20 atoms, 24 k-points, bands at 2 k-points, spin-polarised): 67 s on 32 vCPUs (AMD EPYC).", "PBEsol+U single point (20 atoms, 6 k-points, spin-polarised): 13 s on 4 vCPUs (AMD EPYC).", "HSE06 single point (20 atoms, 24 k-points, spin-polarised): 6.0 min on 32 vCPUs (AMD EPYC).", "r²SCAN single point with independent-particle optics, 2 runs (20 atoms, 84 k-points, spin-polarised): 67 s (1 k-point for the optics, 50 empty bands) and 29 min (109 empty bands) on 16 vCPUs.", "Together these used 12 vCPU-hours."]}}